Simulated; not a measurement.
{"title": "On β-ZrF₄(100) with one added ZrF₄ unit, one Zr atom takes 4 HCOO in exchange for the surface's halide", "sort": "ligand exchange", "process": "A model of a step in thermal atomic layer etching. Materials and reagents are varied systematically, so this pair needn't be a known or workable etch.", "surface": "β-ZrF₄(100) with one added ZrF₄ unit. The reacting atom is the added Zr. As prepared it has 6 F as neighbours, of which 2 F are terminal. But the starting surface here is a rebuilt form that a search found, 0.06 eV below the prepared one in r²SCAN+rVV10, in which the Zr atom has 6 F as neighbours.", "notation": "Each energy is that of its equation's right side less the left, so it's negative where energy is released. What isn't in square brackets is a gas.", "series": [{"series": "On fluorides and fluorinated surfaces, a metal atom takes 4 HCOO in exchange for the surface's halide", "what_changes": "the surface", "here": "β-ZrF₄(100) with one added ZrF₄ unit"}, {"series": "On surfaces of ZrF₄, a metal atom takes 4 HCOO in exchange for the surface's halide", "what_changes": "the face or the site", "here": "β-ZrF₄(100) with one added ZrF₄ unit"}, {"series": "On β-ZrF₄(100) with one added ZrF₄ unit, one Zr atom takes 4 of an anionic ligand in exchange for the surface's halide", "what_changes": "the ligand", "here": "HCOO"}, {"series": "On β-ZrF₄(100) with one added ZrF₄ unit, one Zr atom takes one HCOO after another", "what_changes": "their number", "here": 4}, {"series": "On fluorides and fluorinated surfaces, a metal atom takes as many HCOO as its valence", "what_changes": "the surface", "here": "β-ZrF₄(100) with one added ZrF₄ unit"}], "method": {"slab": "The slab was cut from the crystal, at r²SCAN+rVV10's lattice, as a stoichiometric and nonpolar one whose ending the learned potential PET-MAD chose. Both its sides were relaxed in r²SCAN+rVV10 before its lowest atoms were held. One formula unit was then put on top, in the lowest place that the potential found, as a model of a rough surface. A search with that potential then led to a lower form of its top, which DFT confirmed and relaxed. For this record DFT relaxed all but the 54 held atoms of the slab's 165 (Zr₃₃F₁₃₂), in a periodic cell of 12.59 by 12.59 Å at 75° (1.54 nm²) that is 35 Å high.", "dft": "Plane-wave PAW DFT in our DFT code, with a cutoff of 570 eV (around which the plane waves fade out), the Γ point alone, Gaussian smearing of 0.02 eV and a dipole correction. Each gas is one molecule in a box, at the same cutoff. Structures were converged on r²SCAN+rVV10's own forces, to 0.03 eV/Å unless a doubt says otherwise, by our optimiser, in which a learned potential only chooses the next point. Each energy is then a single point with a search for lower electronic states, magnetic ones included. The values in HSE06-D3(BJ), rev-vdW-DF2, RPBE and ωB97M-V are such single points on r²SCAN+rVV10's structures, and not those methods' own minima or saddles. RPBE has no dispersion term, so can put a state that dispersion binds, as it does a large adsorbed molecule, far too high.", "search": "Each changed surface was searched with the potential PET-MAD-S 1.6, learned from r²SCAN without spin, with D3(BJ) added, in 432 to 480 relaxations from random starts, short hot dynamics, ligands placed anew and hops of anions. Only forms in which every ligand is whole and bonded to the reacting atom, and no other metal atom has moved by over 1.6 Å, were counted. Those counts include a deeper search, from new starts and with more moves of anions, for the surface with 3 HCOO on its Zr atom and 3 F fewer, the surface with 4 HCOO on its Zr atom and 4 F fewer and the surface without its Zr atom and 4 F. The vacancy was also searched without the limit on moves, which gained 0.1 eV at most. More starts were then made from these states' forms and their relatives' (with other ligands, or more or fewer, on this slab or a like one), and most were first relaxed and ranked with a second learned potential. Such a start led DFT to the given form of [the starting surface]. This record's counts and times leave out that ranking, and the starts that weren't kept. Molecules' shapes and spins were searched with the learned potential OrbMol-v2. DFT relaxed the lowest one or few of each, and its own lowest is given. A lower form may exist.", "crystal": "The bulk crystal is ZrF₄ in the space group C2/c, relaxed in r²SCAN+rVV10, with a 3×3×4 mesh of k-points."}, "known_errors": ["This sort missed our check against the temperatures at which chlorosilanes and TiCl₄ begin to etch fluoride powders, which tests only an order. Over 17 cases, the energy of an atom's whole removal from one flat face in r²SCAN+rVV10 put 28 of 38 like pairs (74%) in the measured order, where the mark was 75% and chance gives 50%. Those cases rest on seven slabs, and no other ligand or sort of surface was tested.", "A search with twice the effort and another seed led DFT to a form of one of the changed surfaces over 0.1 eV lower in 11 of 46 repeated cases (by up to 1.33 eV). Those repeats were made without any deeper search. On halides, slabs with 1.5 to 2.1 times the atoms changed 12 cases' energies by 0.076 eV on average (2.1% of their mean size), and by at most 0.22. VASP, on the same structures and where it found the same total moments, changed 26 cases' energies by 0.035 eV on average (1.3% of their mean size), and by at most 0.18. A finer k-mesh changed 24 cases' energies by 0.007 eV on average (0.2% of their mean size), and by at most 0.08.", "With two or more ligands on the atom, one search alone can miss a far lower form. ", "Molecules and crystals passed our check of the changes between like cases, against measured or tabulated enthalpies, which include the vibrations that these energies lack. r²SCAN+rVV10's mean errors, with their shares of the enthalpies' mean size, were 0.17 eV (5%) for 19 sublimations of halides, 0.10 eV (9%) for 13 gaseous dimers and adducts, 0.31 eV (33%) for 9 gas reactions that each exchange two to four F for Cl (half of it from InF₃ alone) and 0.33 eV (35%) for 4 reactions that form gaseous acetylacetonates. In the first two groups its values mostly lie above the enthalpies. On r²SCAN+rVV10's structures the four shares were 4, 8, 50 and 52% in HSE06-D3(BJ); 11, 10, 39 and 46% in rev-vdW-DF2; 43, 42, 41 and 53% in RPBE; 4, 5, 35 and 24% in ωB97M-V.", "Energies are electronic ones, extrapolated to no smearing, with no zero-point, thermal or entropy terms and no spin–orbit coupling. They hold for this slab and coverage, and the slab's size wasn't varied for this case.", "These are differences between minima. No barrier was calculated, nor any decomposition of the ligands, and each gas is the one written molecule, though some would condense or form larger ones."], "values": [{"quantity": "energy to take up the last ligand from its acid", "definition": "[the surface with 3 HCOO on its Zr atom and 3 F fewer] + HCOOH → [the surface with 4 HCOO on its Zr atom and 4 F fewer] + HF", "eV": {"r²SCAN+rVV10": 0.12, "HSE06-D3(BJ)": 0.15, "rev-vdW-DF2": 0.16, "RPBE": 0.64, "ωB97M-V": 0.1}, "agreement": "The 4 methods with dispersion agree on the sign, and span 0.06 eV, or 50% of r²SCAN+rVV10's value. RPBE, without dispersion, has the same sign as r²SCAN+rVV10."}, {"quantity": "energy for the atom to leave with its ligands", "definition": "[the surface with 4 HCOO on its Zr atom and 4 F fewer] → [the surface without its Zr atom and 4 F] + Zr(HCOO)₄", "eV": {"r²SCAN+rVV10": 3.66, "HSE06-D3(BJ)": 3.36, "rev-vdW-DF2": 2.93, "RPBE": 0.39, "ωB97M-V": 3.78}, "agreement": "The 4 methods with dispersion agree on the sign, and span 0.85 eV, or 23% of r²SCAN+rVV10's value. RPBE, without dispersion, has the same sign as r²SCAN+rVV10."}, {"quantity": "energy for the atom to leave as its plain halide", "definition": "[the starting surface] → [the surface without its Zr atom and 4 F] + ZrF₄", "eV": {"r²SCAN+rVV10": 2.1, "HSE06-D3(BJ)": 1.54, "rev-vdW-DF2": 1.21, "RPBE": -0.87, "ωB97M-V": 2.12}, "agreement": "The 4 methods with dispersion agree on the sign, and span 0.91 eV, or 43% of r²SCAN+rVV10's value. RPBE, without dispersion, has the opposite sign to r²SCAN+rVV10."}, {"quantity": "energy of the whole removal from this site", "definition": "[the starting surface] + 4 HCOOH → [the surface without its Zr atom and 4 F] + Zr(HCOO)₄ + 4 HF", "eV": {"r²SCAN+rVV10": 2.83, "HSE06-D3(BJ)": 2.43, "rev-vdW-DF2": 2.25, "RPBE": 0.98, "ωB97M-V": 2.8}, "agreement": "The 4 methods with dispersion agree on the sign, and span 0.58 eV, or 20% of r²SCAN+rVV10's value. RPBE, without dispersion, has the same sign as r²SCAN+rVV10."}, {"quantity": "energy of the whole removal from the bulk crystal", "definition": "[one Zr atom's share of the bulk crystal] + 4 HCOOH → Zr(HCOO)₄ + 4 HF", "eV": {"r²SCAN+rVV10": 3.32, "HSE06-D3(BJ)": 3.17, "rev-vdW-DF2": 2.93, "RPBE": 2.22, "ωB97M-V": 3.31}, "agreement": "The 4 methods with dispersion agree on the sign, and span 0.39 eV, or 12% of r²SCAN+rVV10's value. RPBE, without dispersion, has the same sign as r²SCAN+rVV10."}], "notes": ["HSE06-D3(BJ), rev-vdW-DF2 and above all RPBE put the prepared surface below the rebuilt one, which shifts their values wherever only one side is rebuilt."], "states": {"about": "All of these are r²SCAN+rVV10's, unless a key names another method. An atom's number is its place in the cell, and a bonded neighbour is any atom within about 1.3 times the sum of the covalent radii. A slab's gap and edges are those of the whole thin slab at its k-points, surface states and underside included, so they aren't the material's own. Where a molecule has no bound empty level, its LUMO is a state of its box. The dipole is the whole cell's, and is positive where its positive end is on top. Numbers differ from state to state. Positions are those of the reacting atom, its ligands and their bonded neighbours, or of the atoms around a vacancy, with the vacuum along +z.", "each": [{"state": "the starting surface", "formula": "Zr₃₃F₁₃₂", "other_starts_relaxed_by_dft_lie_higher_by_eV": [0.06], "bonded_neighbours_Å": {"Zr161": "F164 1.88, F146 2.00, F165 2.04, F162 2.07, F141 2.07, F163 2.08"}, "bonds_that_tie_it_to_the_surface_Å": {"Zr161": [2.0, 2.04, 2.07, 2.07, 2.08]}, "bader_charges_e": {"Zr161": 2.88}, "gap_eV": {"r²SCAN+rVV10": 5.35, "HSE06-D3(BJ)": 6.89}, "band_edges_from_the_vacuum_eV": {"r²SCAN+rVV10": {"highest_filled": -10.2, "lowest_empty": -4.84}, "HSE06-D3(BJ)": {"highest_filled": -11.37, "lowest_empty": -4.48}}, "dipole_e_Å": 0.36, "positions_Å": "F141 9.02 8.54 17.37; F146 10.94 7.50 18.76; Zr161 9.47 8.69 19.39; F162 7.69 9.72 19.18; F163 10.50 10.39 18.79; F164 9.75 8.88 21.24; F165 8.31 7.00 19.41"}, {"state": "the surface with 3 HCOO on its Zr atom and 3 F fewer", "formula": "Zr₃₃C₃H₃O₆F₁₂₉", "other_starts_relaxed_by_dft_lie_higher_by_eV": [0.05, 0.08, 0.2], "bonded_neighbours_Å": {"Zr158": "F161 1.88, F160 2.05, F159 2.12, F140 2.20, O171 2.18, O165 2.19, O167 2.20"}, "bonds_that_tie_it_to_the_surface_Å": {"Zr158": [2.05, 2.12, 2.2]}, "ligands'_bonds_to_metal_atoms_Å": ["HCOO: O163–Zr21 2.10, O165–Zr158 2.19", "HCOO: O167–Zr158 2.20, O169–Zr23 2.05", "HCOO: O171–Zr158 2.18, O173–Zr26 2.11"], "rise_from_its_starting_place_Å": 0.61, "bader_charges_e": {"Zr158": 2.84, "O163": -1.26, "O165": -1.25, "O167": -1.25, "O169": -1.27, "O171": -1.26, "O173": -1.25, "sum over the ligands": -1.94}, "gap_eV": {"r²SCAN+rVV10": 4.51, "HSE06-D3(BJ)": 5.82}, "dipole_e_Å": 0.91}, {"state": "the surface with 4 HCOO on its Zr atom and 4 F fewer", "formula": "Zr₃₃C₄H₄O₈F₁₂₈", "other_starts_relaxed_by_dft_lie_higher_by_eV": [0.18, 0.21, 0.33, 0.48], "bonded_neighbours_Å": {"Zr160": "F161 1.90, F141 2.09, F148 2.14, O166 2.13, O174 2.17, O162 2.18, O172 2.25"}, "bonds_that_tie_it_to_the_surface_Å": {"Zr160": [2.09, 2.14]}, "ligands'_bonds_to_metal_atoms_Å": ["HCOO: O162–Zr160 2.18, O164–Zr23 2.08", "HCOO: O166–Zr160 2.13, O168–Zr26 2.17", "HCOO: O170–Zr21 2.04, O172–Zr160 2.25", "HCOO: O174–Zr160 2.17, O176–Zr30 2.17"], "rise_from_its_starting_place_Å": 0.83, "bader_charges_e": {"Zr160": 2.83, "O162": -1.25, "O164": -1.26, "O166": -1.26, "O168": -1.25, "O170": -1.28, "O172": -1.25, "O174": -1.26, "O176": -1.24, "sum over the ligands": -2.63}, "gap_eV": {"r²SCAN+rVV10": 4.4, "HSE06-D3(BJ)": 5.68}, "band_edges_from_the_vacuum_eV": {"r²SCAN+rVV10": {"highest_filled": -8.46, "lowest_empty": -4.06}, "HSE06-D3(BJ)": {"highest_filled": -9.34, "lowest_empty": -3.66}}, "dipole_e_Å": 1.03, "positions_Å": "Zr21 5.96 9.65 17.88; Zr23 11.18 11.20 17.05; Zr26 12.46 7.27 17.12; Zr30 7.26 5.69 17.93; F141 10.06 10.01 18.49; F148 11.22 7.49 18.78; Zr160 10.60 8.95 20.21; F161 10.45 8.15 21.93; O162 11.29 10.94 20.76; C163 11.61 11.97 20.14; O164 11.69 12.06 18.88; H165 11.85 12.88 20.70; O166 12.72 8.80 20.43; C167 13.76 8.40 19.84; O168 13.82 7.91 18.69; H169 14.70 8.50 20.38; O170 7.12 10.11 19.50; C171 7.72 10.53 20.54; O172 8.83 10.14 20.93; H173 7.20 11.29 21.13; O174 8.93 7.65 19.72; C175 8.24 6.93 20.49; O176 7.46 6.06 20.06; H177 8.33 7.06 21.57"}, {"state": "HCOOH", "formula": "CH₂O₂", "bonded_neighbours_Å": {"H1": "O2 0.97"}, "bader_charges_e": {"H1": 0.59, "O4": -1.21}}, {"state": "HF", "formula": "HF", "bonded_neighbours_Å": {"H1": "F2 0.92"}, "bader_charges_e": {"H1": 0.72, "F2": -0.72}}, {"state": "the surface without its Zr atom and 4 F", "formula": "Zr₃₂F₁₂₈", "other_starts_relaxed_by_dft_lie_higher_by_eV": [0.28], "bonded_neighbours_Å": {"F141": "Zr21 1.88", "F160": "Zr23 1.87", "Zr21": "F141 1.88, F142 1.91, F114 2.12, F111 2.14, F127 2.17, F110 2.21, F128 2.25", "Zr30": "F147 1.87, F128 2.02, F117 2.04, F134 2.04, F139 2.05, F109 2.12", "Zr26": "F148 1.87, F118 2.07, F122 2.08, F120 2.08, F125 2.10, F126 2.15, F121 2.20", "Zr22": "8 F at 2.07 to 2.14"}, "gap_eV": {"r²SCAN+rVV10": 5.56, "HSE06-D3(BJ)": 7.06}, "dipole_e_Å": 0.02, "positions_Å": "Zr21 5.99 9.62 17.95; Zr22 8.85 8.41 15.14; Zr26 12.36 7.21 17.04; Zr30 7.30 5.73 17.91; F141 6.92 10.15 19.50; F160 11.33 11.30 18.92"}, {"state": "Zr(HCOO)₄", "formula": "ZrC₄H₄O₈", "bonded_neighbours_Å": {"Zr1": "8 O at 2.21 to 2.22, C7 2.56, C11 2.56, C15 2.56, C3 2.56"}, "bader_charges_e": {"Zr1": 2.71, "O2": -1.24, "O4": -1.22, "O6": -1.24, "O8": -1.22, "O10": -1.24, "O12": -1.22, "O14": -1.22, "O16": -1.24}, "homo_lumo_gap_eV": {"r²SCAN+rVV10": 4.75, "HSE06-D3(BJ)": 6.11}, "positions_Å": "Zr1 9.51 9.27 9.79; O2 10.41 10.10 11.64; C3 11.04 10.97 10.95; O4 10.91 10.99 9.70; H5 11.69 11.69 11.45; O6 8.33 8.04 8.38; C7 8.77 8.72 7.40; O8 9.58 9.67 7.61; H9 8.45 8.48 6.38; O10 11.33 8.09 9.38; C11 10.94 7.19 10.19; O12 9.85 7.33 10.80; H13 11.56 6.30 10.36; O14 7.69 9.11 11.05; C15 7.28 10.22 10.62; O16 7.96 10.86 9.77; H17 6.32 10.62 10.97"}, {"state": "ZrF₄", "formula": "ZrF₄", "bonded_neighbours_Å": {"Zr1": "F5 1.90, F3 1.90, F2 1.90, F4 1.90"}, "bader_charges_e": {"Zr1": 2.75, "F5": -0.69}}]}, "run_times": ["r²SCAN+rVV10 relaxation in our DFT code, with the learned potential PET-MAD choosing the steps, 15 runs (160 to 177 atoms): 61 to 629 s each on 16 vCPUs (AMD EPYC, AMD EPYC 9755, Intel Xeon).", "r²SCAN+rVV10 single point in our DFT code, with a search for lower electronic states, 15 runs (160 to 177 atoms): 142 to 409 s each on 16 vCPUs (AMD EPYC, AMD EPYC 9755, Intel Xeon, Intel Xeon 6975P-C).", "search for low forms with the learned potential PET-MAD and D3(BJ), 11 runs (160 to 177 atoms): 2,609 to 5,121 s each on 16 vCPUs (AMD EPYC, Intel Xeon).", "search for low forms with the learned potential PET-MAD and D3(BJ) (165 atoms): 3,458 s on 32 vCPUs (AMD EPYC).", "rev-vdW-DF2 single point in our DFT code, with a search for lower electronic states, 5 runs (160 to 177 atoms): 96 to 357 s each on 16 vCPUs (AMD EPYC, AMD EPYC 9755, Intel Xeon).", "RPBE single point in our DFT code, with a search for lower electronic states, 5 runs (160 to 177 atoms): 70 to 146 s each on 16 vCPUs (AMD EPYC, AMD EPYC 9755, Intel Xeon).", "HSE06-D3(BJ) single point in our DFT code, with a search for lower electronic states, 3 runs (165 to 177 atoms): 23 to 27 s each on one H100.", "ωB97M-V single point in our DFT code, with a search for lower electronic states, 3 runs (165 to 177 atoms): 79 to 87 s each on one H100.", "search for a molecule's low forms with the learned potential OrbMol-v2, 4 runs (2 to 17 atoms): 11 to 78 s each on 8 vCPUs (AMD EPYC, Intel Xeon).", "r²SCAN+rVV10 relaxation of a molecule in our DFT code, with the learned potential OrbMol-v2 choosing the steps, 4 runs (2 to 17 atoms): 12 to 28 s each on 16 vCPUs (AMD EPYC).", "r²SCAN+rVV10 single point of a molecule in our DFT code, with a search for lower electronic states, 3 runs (2 to 5 atoms): 32 to 44 s each on 8 vCPUs (AMD EPYC).", "rev-vdW-DF2 single point of a molecule in our DFT code, with a search for lower electronic states, 3 runs (2 to 5 atoms): 18 to 21 s each on 8 vCPUs (AMD EPYC).", "RPBE single point of a molecule in our DFT code, with a search for lower electronic states, 3 runs (2 to 5 atoms): 9 to 13 s each on 8 vCPUs (AMD EPYC).", "HSE06-D3(BJ) single point of a molecule in our DFT code, with a search for lower electronic states, 2 runs (2 to 5 atoms): 19 to 28 s each on 8 vCPUs (AMD EPYC).", "ωB97M-V single point of a molecule in our DFT code, with a search for lower electronic states, 2 runs (2 to 5 atoms): 66 to 72 s each on 8 vCPUs (AMD EPYC).", "HSE06-D3(BJ) single point in our DFT code, with a search for lower electronic states, 2 runs (160 atoms): 21 to 22 s each on one H200.", "ωB97M-V single point in our DFT code, with a search for lower electronic states, 2 runs (160 atoms): 59 to 61 s each on one H200.", "r²SCAN+rVV10 single point of a molecule in our DFT code, with a search for lower electronic states (17 atoms): 41 s on 16 vCPUs (AMD EPYC).", "rev-vdW-DF2 single point of a molecule in our DFT code, with a search for lower electronic states (17 atoms): 23 s on 16 vCPUs (AMD EPYC).", "RPBE single point of a molecule in our DFT code, with a search for lower electronic states (17 atoms): 14 s on 16 vCPUs (AMD EPYC).", "HSE06-D3(BJ) single point of a molecule in our DFT code, with a search for lower electronic states, 2 runs (5 to 17 atoms): 12 to 13 s each on one H200.", "ωB97M-V single point of a molecule in our DFT code, with a search for lower electronic states (17 atoms): 59 s on one H100.", "ωB97M-V single point of a molecule in our DFT code, with a search for lower electronic states (5 atoms): 14 s on one H200.", "r²SCAN+rVV10 single point of the bulk crystal in our DFT code, with a search for lower electronic states (30 atoms): 18 s on 16 vCPUs (AMD EPYC).", "rev-vdW-DF2 single point of the bulk crystal in our DFT code, with a search for lower electronic states (30 atoms): 11 s on 16 vCPUs (AMD EPYC).", "RPBE single point of the bulk crystal in our DFT code, with a search for lower electronic states (30 atoms): 10 s on 16 vCPUs (AMD EPYC).", "HSE06-D3(BJ) single point of the bulk crystal in our DFT code, with a search for lower electronic states (30 atoms): 23 s on one H200.", "ωB97M-V single point of the bulk crystal in our DFT code, with a search for lower electronic states (30 atoms): 36 s on one H200."]}